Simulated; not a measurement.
{"formula": "C8H16BrCoN4O5", "space_group": "P2_1/m", "property": "refractive index and optical absorption", "method": {"name": "r²SCAN+rVV10 by independent particles, moved to HSE06's gap, without excitons, local fields, phonons or spin–orbit coupling", "program": "dft"}, "notes": ["The onsets rest on HSE06's gap, which is too narrow in such crystals, and leave out excitons, which lower a real edge and so take back much of that error, or reverse it. In our two tests, that gap lay 0.3 and 0.4 eV above the measured edge of absorption.", "Coordinates of k are in the reciprocal axes of the conventional cell."], "caution": "Some of these results are doubtful; see the notes after them.", "values": {"refractive_index_at_long_wavelengths": 1.77, "electronic_permittivity": 3.14, "refractive_index_at_589_nm": 1.83, "refractive_index_at_589_nm_by_polarisation": {"at 35° from a": 1.63, "at 38° from c": 1.86, "along b": 1.97}, "birefringence_at_long_wavelengths": 0.28, "birefringence_at_589_nm": 0.334, "abbe_number": 18, "onset_of_direct_absorption_at_1_per_μm_eV": 3.55, "onset_above_band_gap_eV": 0.43, "onset_of_direct_absorption_at_10_per_μm_eV": 4.12, "direct_absorption_at_589_nm_per_μm": 0, "efficiency_of_an_ideal_solar_cell_0.5_μm_thick_by_direct_absorption_percent": 1.2}, "structure": {"cell": {"a": 7.432, "b": 8.656, "c": 10.565, "beta": 93.25}, "sites": [["N", "4f", 0.0297, 0.1072, 0.2937], ["N", "4f", 0.1961, 0.6067, 0.936], ["H", "4f", 0.0665, 0.0592, 0.7998], ["H", "4f", 0.1408, 0.1588, 0.03], ["H", "4f", 0.2269, 0.5489, 0.4621], ["H", "4f", 0.2236, 0.1056, 0.5711], ["H", "4f", 0.3394, 0.6015, 0.2253], ["H", "4f", 0.3931, 0.0988, 0.4606], ["H", "4f", 0.3775, 0.0483, 0.1163], ["H", "4f", 0.4672, 0.1052, 0.8643], ["Co", "2e", 0.9121, 0.25, 0.1788], ["C", "4f", 0.1367, 0.1655, 0.382], ["C", "4f", 0.2509, 0.0743, 0.474], ["C", "4f", 0.2894, 0.6659, 0.0322], ["C", "4f", 0.3896, 0.5753, 0.1325], ["O", "2e", 0.1293, 0.25, 0.0878], ["O", "4f", 0.0163, 0.5474, 0.2823], ["O", "4f", 0.177, 0.0436, 0.9187], ["Br", "2e", 0.6498, 0.25, 0.2973]], "relaxed_in": "r²SCAN+rVV10", "starting_structure": "a measured one from the Crystallography Open Database"}, "ground_state": {"method": "r²SCAN+rVV10", "program": "dft", "energy_above_hull_meV_per_atom": 322, "magnetic_order": "none"}, "notes_on_the_results": {"notes": ["The shift to HSE06's gap, of 1.36 eV, is probably set by d or f levels. It would then be false for the other transitions, and this spectrum far from the real one.", "Every transition is moved up by 1.36 eV, which makes the least direct gap 3.17 eV, as in HSE06. The band gap in HSE06 is 3.12 eV, and without phonons nothing is absorbed between the two.", "The transition across r²SCAN+rVV10's least direct gap, at the zone-boundary point k = (0.5, 0, −0.5), is forbidden or nearly so: its Kane energy 2|p|²/m is under 0.01 eV. The first transition at that point whose mean Kane energy is 1 eV or more lies 1.62 eV higher.", "Direct absorption that is under 1 per μm, but can still matter in a thick piece, begins at the least direct gap of 3.17 eV.", "Some polarisation reaches 1 per μm at 3.45 eV, and each has done so by 4.03 eV. But they don't all reach it at once until 4.20 eV.", "Up to 10 eV, the mean ε₂, smoothed by 0.1 eV, has 7 peaks, of which the lowest in energy and the most prominent are 2.6 at 4.7 eV, 2.7 at 5.2 eV, 4.0 at 6.0 eV and 3.2 at 7.4 eV.", "Sunlight (AM1.5G) offers 1.3 mA/cm² above the band gap of 3.12 eV, of which a film 500 nm thick on a mirror, with no reflection at its front, absorbs 0.5 by direct transitions. With only the radiative loss of a perfect absorber with that gap, a film's efficiency would be 1.2%.", "If this gap lies between the filled and the empty d levels of Co, HSE06 may overstate it, since in pyrite it sets such levels over 1 eV farther apart than GW does (Zhang and Jiang, 2021, Front. Chem. 9, 747972). The onsets would then be too high, and the index too low.", "The remaining notes are on the crystal's structure and ground state.", "In our tests on crystals of molecules, so narrow a gap in r²SCAN+rVV10 was typically 40 to 50% narrower than HSE06's."], "on_the_method": {"known_error": "In our test on pyrite, in which so large a shift was set by d levels, this method put the edge of absorption over 1 eV too high."}}, "run_times": {"this_property": ["HSE06 single point with band energies (70 atoms, 18 k-points, bands at 7 k-points): 42 s on 32 vCPUs (Intel Xeon).", "r²SCAN+rVV10 single point with independent-particle optics (70 atoms, 24 k-points, 12-point k-mesh for the optics, 298 bands, k·p interpolation between the k-points): 91 s on 16 vCPUs (Intel Xeon).", "r²SCAN+rVV10 single point with independent-particle optics (70 atoms, 24 k-points, 1 k-point for the optics, 100 empty bands): 47 s on 16 vCPUs (Intel Xeon).", "Together these used 59 vCPU-minutes."]}}